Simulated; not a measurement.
{"formula": "ZrTi2Sb", "space_group": "Cmcm", "property": "electric field gradients and quadrupole couplings", "method": {"name": "r²SCAN", "program": "dft", "known_error": "In our tests on 74 crystals, none a known magnet or with a U, 83 quadrupole couplings lay typically 10% from the measured ones, but small ones can be far off, and in four salts with nearly degenerate d orbitals Fe's Mössbauer splittings were mostly 1.6 to 3 times too large."}, "notes": ["The gradients are for atoms at rest. Vzz is the tensor's principal value of largest size. A coupling is the size of eQVzz/h, for the isotope's tabulated quadrupole moment Q (Stone, IAEA, INDC(NDS)-0833, 2021). A site's number counts its element's sites in the structure's order.", "Spin–orbit coupling is left out, which can move the gradients at and beside Sb. In our tests it moved some heavy elements' by next to nothing, and Bi's in Bi₂Se₃ by over half.", "The gradients are those of the magnetic state, whose order, uneven filling of the orbitals or slight distortion can give a site a gradient or an asymmetry that the structure's symmetry forbids. Where it makes a site's atoms differ, the largest is given. An NQR line leaves out the hyperfine field of that order, which would split it.", "The remaining notes are on the crystal's structure and ground state.", "r²SCAN can give a metal moments that are too large, or that the real one lacks, and can choose the wrong order."], "caution": "Some of these results are doubtful; see the notes after them.", "structure": {"cell": {"a": 3.961, "b": 20.368, "c": 3.966}, "sites": [["Zr", "4c", 0, 0.1987, 0.25], ["Ti", "4c", 0, 0.5535, 0.25], ["Ti", "4c", 0, 0.9469, 0.25], ["Sb", "4c", 0, 0.344, 0.25]], "relaxed_in": "r²SCAN", "starting_structure": "a calculated one from the Alexandria database"}, "values": {"sites": {"Zr": {"Vzz_1e21_V_per_m2": -4.37, "asymmetry": 0.01, "isotope": "91Zr", "quadrupole_coupling_size_MHz": 18.6, "highest_NQR_line_MHz": 5.58}, "Ti1": {"Vzz_1e21_V_per_m2": 1.17, "asymmetry": 0.14, "isotope": "49Ti", "quadrupole_coupling_size_MHz": 7.0, "highest_NQR_line_MHz": 1.5}, "Ti2": {"Vzz_1e21_V_per_m2": 1.32, "asymmetry": 0.4, "isotope": "49Ti", "quadrupole_coupling_size_MHz": 7.87, "highest_NQR_line_MHz": 1.66}, "Sb": {"Vzz_1e21_V_per_m2": 1.45, "asymmetry": 0.03, "Vzz_axis": "along b (towards a neighbouring Zr)", "isotope": "121Sb", "quadrupole_coupling_size_MHz": 19.0, "highest_NQR_line_MHz": 5.71}}}, "ground_state": {"method": "r²SCAN", "program": "dft", "energy_above_hull_meV_per_atom": 0, "magnetic_order": "antiferromagnetic"}, "notes_on_the_results": {"notes": ["By Löwdin's projections, Sb's p orbital along the axis of Vzz holds 1.30 electrons, and the two across it 1.28 each on average. These counts move charge from anions to cations, so they compare only between sites with like neighbours, and to about 0.03 electron. In our tests an imbalance of under 0.2 electron followed the gradient poorly.", "At Zr, Ti1 and Ti2, a coarser mesh of k-points may change the gradient by up to a quarter, or by 0.04 × 10²¹ V/m² where it is small."]}, "run_times": {"this_property": ["r²SCAN single point with electric field gradients, 2 runs (8 atoms, spin-polarised): 1.7 min (1,404 k-points) and 3.0 min (2,520 k-points) on 16 vCPUs (AMD EPYC).", "r²SCAN single point (8 atoms, 560 k-points, spin-polarised): 67 s on 16 vCPUs (AMD EPYC).", "Together these used 93 vCPU-minutes."]}}